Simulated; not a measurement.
{"series": "dissociative adsorption, as the crystal changes (reaction: Si₂Cl₆(g) → SiCl₃* + SiCl₃*; face: (001)-2×1; cover of the other sites: H; site: the two atoms of one dimer)", "what_changes": "the crystal", "about": "These values are gathered from the members' own records, and the series may have further members that aren't given here. A pair of members is compared in the methods that have both. The methods disagree on it if two put it in opposite orders, each by more than any stated margin, and it's otherwise too close to tell if one is within that margin. Signs are counted likewise. A percentage is null where the mean size is within the margin. Agreement between methods doesn't show that they're right.", "quantities": [{"quantity": "the adsorption energy, in eV", "methods_and_checks": [{"for": ["Ge, at the two atoms of one dimer (bare Ge and bare Ge)"], "about": "Plane-wave PAW DFT on slabs in the DFT code, with no zero-point terms. A learned potential proposed the structures, r²SCAN+rVV10 converged them, and any other method is a single point on those. This sort of step missed our check against measurements. Against 3 measured activation energies of hydrides' and HCl's sticking on Si(001) and Ge(001), with zero-point terms added and the lowest of our mechanisms for each, r²SCAN+rVV10 was off by 0.33 eV on average (98% of their mean size), and too low in each. On the same structures the error was 0.26 eV (77%) in HSE06-D3(BJ), 0.21 eV (62%) in rev-vdW-DF2, 0.19 eV (57%) in RPBE. An apparent activation energy of sticking is only a rough measure of the saddle's energy from the gas. RPBE has no dispersion term, so can put a state that dispersion binds, as it does a large adsorbed molecule, far too high. The methods' agreement is therefore also counted without it. A value “on a cluster” is a hybrid's on the slab, corrected to the named method on a cluster that is cut from it, and so isn't independent of that hybrid's."}, {"for": ["Si, at the two atoms of one dimer (bare Si and bare Si)"], "about": "Plane-wave PAW DFT on slabs in the DFT code, with no zero-point terms. A learned potential proposed the structures, r²SCAN+rVV10 converged them, and any other method is a single point on those. This sort of step missed our check against measurements. Against 3 measured activation energies of hydrides' and HCl's sticking on Si(001) and Ge(001), with zero-point terms added and the lowest of our mechanisms for each, r²SCAN+rVV10 was off by 0.33 eV on average (98% of their mean size), and too low in each. On the same structures the error was 0.26 eV (77%) in HSE06-D3(BJ), 0.21 eV (62%) in rev-vdW-DF2, 0.19 eV (57%) in RPBE. An apparent activation energy of sticking is only a rough measure of the saddle's energy from the gas. RPBE has no dispersion term, so can put a state that dispersion binds, as it does a large adsorbed molecule, far too high. The methods' agreement is therefore also counted without it."}], "members": [{"member": "Ge, at the two atoms of one dimer (bare Ge and bare Ge)", "note": "Its own record lists a doubt. Its barrier is out of a deeper well, in which a bond has already changed.", "r²SCAN+rVV10": -0.55, "HSE06-D3(BJ)": -0.85, "rev-vdW-DF2": -0.47, "RPBE": 0.67, "ωB97M-V on a cluster": -0.76}, {"member": "Si, at the two atoms of one dimer (bare Si and bare Si)", "note": "Its own record lists a doubt.", "r²SCAN+rVV10": -0.51, "HSE06-D3(BJ)": -0.83, "rev-vdW-DF2": -0.52, "RPBE": 0.63}], "agreement": {"margin": 0.03, "all methods but RPBE and ωB97M-V on a cluster": {"on_each_member's_sign": {"agree": 2, "disagree": 0}, "on_each_pair's_order": {"agree": 0, "disagree": 1}}, "all methods": {"on_each_member's_sign": {"agree": 0, "disagree": 2}, "on_each_pair's_order": {"agree": 0, "disagree": 1}}, "HSE06-D3(BJ) against r²SCAN+rVV10": {"on_each_member's_sign": {"agree": 2, "disagree": 0}, "on_each_pair's_order": {"agree": 0, "disagree": 0, "too_close_to_tell": 1}, "mean_difference": -0.31, "mean_absolute_difference_as_percent_of_the_mean_size": 58.5, "mean_absolute_difference_in_changes_between_members_as_percent_of_their_mean_size": 50.0}, "rev-vdW-DF2 against r²SCAN+rVV10": {"on_each_member's_sign": {"agree": 2, "disagree": 0}, "on_each_pair's_order": {"agree": 0, "disagree": 1}, "mean_difference": 0.035, "mean_absolute_difference_as_percent_of_the_mean_size": 8.5, "mean_absolute_difference_in_changes_between_members_as_percent_of_their_mean_size": 225.0}, "RPBE against r²SCAN+rVV10": {"on_each_member's_sign": {"agree": 0, "disagree": 2}, "on_each_pair's_order": {"agree": 0, "disagree": 1}, "mean_difference": 1.18, "mean_absolute_difference_as_percent_of_the_mean_size": 222.6, "mean_absolute_difference_in_changes_between_members_as_percent_of_their_mean_size": 200.0}}}, {"quantity": "the reaction energy, in eV", "methods_and_checks": [{"for": ["Ge, at the two atoms of one dimer (bare Ge and bare Ge)"], "about": "Plane-wave PAW DFT on slabs in the DFT code, with no zero-point terms. A learned potential proposed the structures, r²SCAN+rVV10 converged them, and any other method is a single point on those. This sort of step missed our check against measurements. Against 3 measured activation energies of hydrides' and HCl's sticking on Si(001) and Ge(001), with zero-point terms added and the lowest of our mechanisms for each, r²SCAN+rVV10 was off by 0.33 eV on average (98% of their mean size), and too low in each. On the same structures the error was 0.26 eV (77%) in HSE06-D3(BJ), 0.21 eV (62%) in rev-vdW-DF2, 0.19 eV (57%) in RPBE. An apparent activation energy of sticking is only a rough measure of the saddle's energy from the gas. RPBE has no dispersion term, so can put a state that dispersion binds, as it does a large adsorbed molecule, far too high. The methods' agreement is therefore also counted without it. A value “on a cluster” is a hybrid's on the slab, corrected to the named method on a cluster that is cut from it, and so isn't independent of that hybrid's."}, {"for": ["Si, at the two atoms of one dimer (bare Si and bare Si)"], "about": "Plane-wave PAW DFT on slabs in the DFT code, with no zero-point terms. A learned potential proposed the structures, r²SCAN+rVV10 converged them, and any other method is a single point on those. This sort of step missed our check against measurements. Against 3 measured activation energies of hydrides' and HCl's sticking on Si(001) and Ge(001), with zero-point terms added and the lowest of our mechanisms for each, r²SCAN+rVV10 was off by 0.33 eV on average (98% of their mean size), and too low in each. On the same structures the error was 0.26 eV (77%) in HSE06-D3(BJ), 0.21 eV (62%) in rev-vdW-DF2, 0.19 eV (57%) in RPBE. An apparent activation energy of sticking is only a rough measure of the saddle's energy from the gas. RPBE has no dispersion term, so can put a state that dispersion binds, as it does a large adsorbed molecule, far too high. The methods' agreement is therefore also counted without it."}], "members": [{"member": "Ge, at the two atoms of one dimer (bare Ge and bare Ge)", "note": "Its own record lists a doubt. Its barrier is out of a deeper well, in which a bond has already changed.", "r²SCAN+rVV10": -2.55, "HSE06-D3(BJ)": -2.9, "rev-vdW-DF2": -2.12, "RPBE": -0.77}, {"member": "Si, at the two atoms of one dimer (bare Si and bare Si)", "note": "Its own record lists a doubt.", "r²SCAN+rVV10": -3.0, "HSE06-D3(BJ)": -3.36, "rev-vdW-DF2": -2.81, "RPBE": -1.31}], "agreement": {"margin": 0.03, "all methods but RPBE": {"on_each_member's_sign": {"agree": 2, "disagree": 0}, "on_each_pair's_order": {"agree": 1, "disagree": 0}}, "all methods": {"on_each_member's_sign": {"agree": 2, "disagree": 0}, "on_each_pair's_order": {"agree": 1, "disagree": 0}}, "HSE06-D3(BJ) against r²SCAN+rVV10": {"on_each_member's_sign": {"agree": 2, "disagree": 0}, "on_each_pair's_order": {"agree": 1, "disagree": 0}, "mean_difference": -0.355, "mean_absolute_difference_as_percent_of_the_mean_size": 12.8, "mean_absolute_difference_in_changes_between_members_as_percent_of_their_mean_size": 2.2}, "rev-vdW-DF2 against r²SCAN+rVV10": {"on_each_member's_sign": {"agree": 2, "disagree": 0}, "on_each_pair's_order": {"agree": 1, "disagree": 0}, "mean_difference": 0.31, "mean_absolute_difference_as_percent_of_the_mean_size": 11.2, "mean_absolute_difference_in_changes_between_members_as_percent_of_their_mean_size": 53.3}, "RPBE against r²SCAN+rVV10": {"on_each_member's_sign": {"agree": 2, "disagree": 0}, "on_each_pair's_order": {"agree": 1, "disagree": 0}, "mean_difference": 1.73, "mean_absolute_difference_as_percent_of_the_mean_size": 62.5, "mean_absolute_difference_in_changes_between_members_as_percent_of_their_mean_size": 20.0}}}]}